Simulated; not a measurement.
{"case": "Sn in place of Si at the interface of WSi₂(110) on Si(001)", "method": "The results below are calculated by density functional theory, and not measured. Each follows the name of its functional. The learned potential PET-MAD relaxed 253 starting structures. From its lowest, r²SCAN in our DFT code (PAW, 500 eV, Gaussian smearing of 0.1 eV) relaxed 17 to 0.02 eV/Å on a shifted 3×2 k-mesh, and gave the listed sites' values on 6×4. The slab has a dipole correction. Its two ends are held, at the distance that PET-MAD's relaxation or else the clean cell gave, unless r²SCAN's stress across it was over 0.3 GPa and so reset that. HSE06, also in our DFT code, ran on the whole cell at r²SCAN's structures. Its value is its difference from r²SCAN on 3×2, added to r²SCAN's. Taking that on 2×1 instead moves the energies and shifts that are given by up to 0.02 eV. Band edges are the bulk crystal's in the same functional, placed in the cell by the potential at its atoms. For the lower density, only each region's lowest site, and any undistorted rival of a distorted one, were relaxed again by r²SCAN in a wider cell, with spin where they had it and values on 2×3. The meshes leave a change of under about 0.03 eV between the densities unresolved. A site has spin only where a moment is given. Nothing has spin–orbit coupling.", "check_against_measurements": "This method failed its check against measurements: r²SCAN missed 14 segregation and partition energies at silicides and germanides by 0.46 eV (root mean square), against 0.28 eV for guessing zero, though nearly all of those rest on one study each and about half weren't at equilibrium. Its shifts at the lowest site missed 22 measured changes in the effective barrier, mostly at unknown densities of dopant, by 0.26 eV, against 0.29 eV for guessing no change, and had the right sign for only 11 of the 15 that were 0.1 eV or more. No measurement tested the segregation energy from the semiconductor's interior, which site is lowest, the barriers themselves, or any value in HSE06 or at the lower density.", "numerical_checks": "In 24 cases at contacts, r²SCAN single points in VASP came within 0.08 eV of our DFT code's for one segregation energy each and any shift, and a finer k-mesh moved those by up to 0.04 eV. A longer search found no lower site for that energy but for a form of Se in Si that only a dense sheet can take. A slab thinner by a fifth moved four dopants' energies at one contact by up to 0.07 eV from the semiconductor's interior and 0.13 eV from the metal's.", "limits": "This is one ordered interface at 0 K, with one dopant atom in each cell. It has no steps, dislocations, vacancies, clusters or second phases, which can dominate a real sample, and nothing tests whether so much of the dopant would dissolve.", "interface": "Calculated figures here are r²SCAN's, unless another method is named. WSi₂ (C11b, space group I4/mmm, with a = 3.21 and c = 7.80 Å before straining) is laid with its (110) face on Si(001), and its [1 −1 1] direction along the semiconductor's [1 1 0]. The semiconductor has r²SCAN's own lattice, and the contact is strained to fit it, by +2.3% along that direction and −1.9% across it, with a shear strain of 0.3%. This orientation was picked because it fits a small cell, and needn't be the one in which a real film grows. The Si ends in a plane of 6 Si, with 2 bonds between those atoms. The next plane has 1 Si, and the one over it 10 Si and 5 W. At the interface, 1 Si lies off the contact's own sites, and is counted with it. The bonds from the semiconductor to the contact, up to 1.2 times the sum of the covalent radii, are 6 Si–W of 2.44 to 2.66 Å and 4 Si–Si of 2.41 to 2.55 Å. The slab has 29 Å of the semiconductor under 16 Å of the contact. The contact's far face is held on the strained crystal's sites, and is bare. Hydrogen closes every bond of the semiconductor's far face. The learned potential PET-MAD searched over where each crystal ends and how the two lie, with single atoms of W and Si added or removed, and r²SCAN relaxed 10 of its lowest structures. The lowest of those was taken. Short anneals with that potential then found no lower arrangement of the same atoms. The search may have missed a lower structure, and kept only abrupt ones, so any mixing or further reaction of the two crystals is left out. The structure wasn't compared with a measured one.", "definitions": "The segregation energy is that of the cell with Sn on the lowest site found at the interface, less that with it on the lowest found in one side's interior, both in place of Si. It is negative where the dopant prefers the interface, which reaches from about 3.6 Å under the boundary to 3.3 Å over it. The boundary is the height at which Si, below, meets WSi₂. The energies in sites count from that lowest site at the interface. Every cell is neutral and has one dopant, so in an interior too the dopants form a sheet. Its carriers can pass to the other side, 1 to 2 nm away, so that reference isn't a bulk crystal's at a set Fermi level. The shift is the doped cell's barrier for electrons less the clean cell's, from the electrostatic potential at the deep atoms of each side, so that it includes any band bending in the first 1 to 2 nm. The barrier for holes changes by as much the other way. A barrier lies between the Fermi level and a band edge of bulk Si, and is negative where the Fermi level is in that band. Sn was also tried in place of W or as an interstitial, with DFT only where the potential put that near the lowest. Sites that replace different atoms are compared at the chemical potentials that the crystals Si and WSi₂ set.", "dopant_density_in_1e14_per_cm2": 1.12, "segregation_energy_eV": {"from the interior of Si": {"r2SCAN": -0.48, "HSE06": -0.49}, "from the interior of WSi₂": {"r2SCAN": -2.21, "HSE06": -2.2}}, "electron_barrier_shift_eV": {"r2SCAN": -0.04, "HSE06": -0.04}, "lowest_site_at_the_interface": {"relaxed_in": "r2SCAN", "place": "the first atomic layer of Si", "sort": "in place of Si", "height_over_the_boundary_A": -0.3, "neighbours": "2 Si at 2.54 to 2.57 Å and 1 W at 2.64 Å", "replaces_atom": 190}, "partition_energy_eV": {"inside WSi₂ less inside Si": {"r2SCAN": 1.73, "HSE06": 1.71}}, "barriers_eV": {"r2SCAN": {"clean": {"for electrons": 0.59, "for holes": 0.19}, "doped": {"for electrons": 0.55, "for holes": 0.23}}, "HSE06": {"clean": {"for electrons": 0.83, "for holes": 0.32}, "doped": {"for electrons": 0.79, "for holes": 0.36}}}, "at_a_lower_density_in_r2SCAN": {"dopant_density_in_1e14_per_cm2": 0.56, "segregation_energy_eV": {"from the interior of Si": -0.45, "from the interior of WSi₂": -2.19}, "electron_barrier_shift_eV": -0.02, "neighbours_at_the_interface": "2 Si at 2.55 to 2.57 Å and 1 W at 2.64 Å"}, "sites": [{"relaxed_in": "r2SCAN", "place": "the interior of Si", "sort": "in place of Si", "height_over_the_boundary_A": -13.7, "neighbours": "4 Si at 2.52 to 2.54 Å", "replaces_atom": 64, "counts_as_the_interface": false, "energy_eV": {"r2SCAN": 0.48, "HSE06": 0.49}}, {"relaxed_in": "r2SCAN", "place": "the seventh atomic layer of Si", "sort": "in place of Si", "height_over_the_boundary_A": -8.3, "neighbours": "4 Si at 2.53 to 2.54 Å", "replaces_atom": 108, "counts_as_the_interface": false, "energy_eV": {"r2SCAN": 0.44}}, {"relaxed_in": "r2SCAN", "place": "the third atomic layer of Si", "sort": "in place of Si", "height_over_the_boundary_A": -2.7, "neighbours": "4 Si at 2.54 to 2.58 Å", "replaces_atom": 123, "counts_as_the_interface": true, "energy_eV": {"r2SCAN": 0.24, "HSE06": 0.25}, "electron_barrier_shift_eV": {"r2SCAN": -0.01, "HSE06": -0.01}}, {"relaxed_in": "r2SCAN", "place": "the second atomic layer of Si", "sort": "in place of Si", "height_over_the_boundary_A": -1.5, "neighbours": "5 Si at 2.57 to 2.83 Å", "replaces_atom": 130, "counts_as_the_interface": true, "energy_eV": {"r2SCAN": 0.2}, "electron_barrier_shift_eV": {"r2SCAN": -0.08}}, {"relaxed_in": "r2SCAN", "place": "the second atomic layer of Si", "sort": "in place of Si", "height_over_the_boundary_A": -1.4, "neighbours": "5 Si at 2.56 to 3.07 Å", "replaces_atom": 119, "counts_as_the_interface": true, "energy_eV": {"r2SCAN": 0.14, "HSE06": 0.17}, "electron_barrier_shift_eV": {"r2SCAN": -0.09, "HSE06": -0.11}}, {"relaxed_in": "r2SCAN", "place": "the first atomic layer of Si", "sort": "in place of Si", "height_over_the_boundary_A": -0.3, "neighbours": "2 Si at 2.54 to 2.57 Å and 1 W at 2.64 Å", "replaces_atom": 190, "counts_as_the_interface": true, "energy_eV": {"r2SCAN": 0.0, "HSE06": 0.0}, "electron_barrier_shift_eV": {"r2SCAN": -0.04, "HSE06": -0.04}}, {"relaxed_in": "r2SCAN", "place": "the first atomic layer of WSi₂", "sort": "in place of Si", "height_over_the_boundary_A": -0.3, "neighbours": "3 Si at 2.60 to 2.74 Å and 1 W at 2.76 Å", "replaces_atom": 189, "moved_off_that_site_A": 0.5, "counts_as_the_interface": true, "energy_eV": {"r2SCAN": 0.23}, "electron_barrier_shift_eV": {"r2SCAN": -0.04}}, {"relaxed_in": "r2SCAN", "place": "the interior of WSi₂", "sort": "in place of Si", "height_over_the_boundary_A": 8.9, "neighbours": "5 Si at 2.61 to 2.72 Å and 5 W at 2.65 to 2.73 Å", "replaces_atom": 230, "counts_as_the_interface": false, "energy_eV": {"r2SCAN": 2.21, "HSE06": 2.2}}], "change_in_an_electrons_potential_energy": {"about": "In r²SCAN, with the dopant on that lowest site: the median over the other atoms in slices of 4 Å, against the deep atoms of Si.", "height_over_the_boundary_A": [-29, -26, -22, -18, -14, -10, -6, -2, 2, 6, 10, 15], "eV": [0.0, 0.0, 0.0, 0.0, 0.0, 0.0, -0.01, 0.0, 0.04, 0.04, 0.04, 0.04]}, "structures": {"about": "Cartesian positions in Å, both relaxed in r²SCAN. The doped one has the lowest site at the interface, and began from PET-MAD's relaxed structure. Atoms count from 1.", "cell": [[-7.6993, 0.0, 0.0], [-3.8496, -11.5489, 0.0], [0.0, 0.0, 58.7165]], "boundary_z": 36.51, "held_atoms": [1, 2, 9, 10, 17, 18, 25, 26, 33, 34, 41, 42, 49, 50, 51, 52, 53, 54, 55, 56, 57, 58, 59, 60, 196, 198, 199, 200, 201, 202, 208, 210, 211, 212, 213, 214, 220, 222, 223, 224, 225, 226, 232, 234, 235, 236, 237, 238, 244, 246, 247, 248, 249, 250], "clean": ["Si -3.859 -9.932 7.873", "Si -5.785 -1.885 9.159", "Si -9.632 -11.513 10.518", "Si -3.857 -3.852 11.878", "Si -3.856 -1.927 13.238", "Si -1.930 -5.773 14.601", "Si -1.929 -3.848 15.961", "Si -7.703 -7.699 17.323", "Si -3.859 -6.082 7.873", "Si -9.634 -9.584 9.159", "Si -9.632 -7.663 10.518", "Si -3.857 -0.002 11.878", "Si -7.705 -9.626 13.239", "Si -1.930 -1.924 14.600", "Si -1.929 0.001 15.960", "Si -7.703 -3.848 17.323", "Si -7.709 -9.932 7.874", "Si -1.935 -1.885 9.159", "Si -5.782 -11.513 10.518", "Si -7.707 -3.852 11.878", "Si -7.705 -1.927 13.238", "Si -5.780 -5.773 14.601", "Si -5.778 -3.848 15.961", "Si -3.853 -7.699 17.323", "Si -7.709 -6.082 7.873", "Si -5.784 -9.584 9.159", "Si -5.782 -7.664 10.518", "Si -0.007 -0.002 11.878", "Si -3.856 -9.626 13.239", "Si -5.780 -1.924 14.599", "Si -5.779 0.001 15.960", "Si -3.853 -3.848 17.323", "Si -7.709 -2.233 7.873", "Si -5.784 -5.735 9.158", "Si -5.783 -3.814 10.518", "Si -3.857 -7.701 11.878", "Si -3.856 -5.776 13.239", "Si -9.630 -9.623 14.600", "Si -9.628 -7.698 15.961", "Si -3.853 0.001 17.321", "Si -3.860 -2.232 7.873", "Si -1.935 -5.735 9.158", "Si -1.933 -3.814 10.518", "Si -7.707 -7.701 11.878", "Si -7.705 -5.776 13.239", "Si -5.780 -9.623 14.600", "Si -5.778 -7.698 15.961", "Si -0.004 0.000 17.322", "H -3.859 -11.405 7.671", "H -3.859 -9.365 6.501", "H -3.859 -5.514 6.500", "H -3.860 -7.555 7.669", "H -7.709 -9.366 6.501", "H -7.709 -11.405 7.672", "H -7.709 -7.556 7.669", "H -7.709 -5.515 6.500", "H -7.709 -3.706 7.670", "H -7.709 -1.666 6.500", "H -3.860 -1.665 6.500", "H -3.859 -3.705 7.670", "Si -7.701 -5.773 18.683", "Si -5.776 -9.625 20.045", "Si -5.774 -7.700 21.403", "Si -3.850 -11.547 22.775", "Si -3.846 -9.618 24.134", "Si -5.771 -1.928 25.496", "Si -9.614 -11.547 26.852", "Si -3.850 -3.865 28.211", "Si -7.701 -1.923 18.684", "Si -5.776 -5.773 20.045", "Si -5.775 -3.847 21.405", "Si -3.849 -7.701 22.763", "Si -3.850 -5.778 24.123", "Si -9.616 -9.620 25.493", "Si -9.612 -7.689 26.847", "Si -7.691 -11.539 28.219", "Si -3.852 -5.773 18.683", "Si -9.626 -9.625 20.045", "Si -9.624 -7.700 21.402", "Si -3.848 0.000 22.772", "Si -7.694 -9.620 24.129", "Si -1.924 -1.926 25.498", "Si -5.771 -11.540 26.851", "Si -7.697 -3.874 28.206", "Si -3.852 -1.922 18.684", "Si -1.926 -5.773 20.045", "Si -1.926 -3.848 21.406", "Si -7.699 -7.699 22.763", "Si -7.699 -5.773 24.119", "Si -5.772 -9.613 25.496", "Si -5.778 -7.687 26.862", "Si -3.843 -11.544 28.205", "Si -7.701 -9.625 18.683", "Si -1.927 -1.923 20.046", "Si -1.924 0.001 21.410", "Si -7.699 -3.845 22.766", "Si -7.698 -1.924 24.135", "Si -5.777 -5.778 25.481", "Si -5.772 -3.863 26.847", "Si -3.836 -7.678 28.200", "Si -3.852 -9.625 18.683", "Si -5.776 -1.921 20.046", "Si -9.624 -11.547 21.411", "Si -3.850 -3.849 22.768", "Si -3.847 -1.927 24.133", "Si -1.922 -5.775 25.478", "Si -1.925 -3.862 26.849", "Si -7.703 -7.688 28.235", "Si -3.843 -1.934 29.552", "Si -1.915 -5.759 30.998", "Si -1.865 -3.809 32.357", "Si -7.686 -7.743 33.698", "Si -7.615 -5.819 35.029", "Si -5.830 -9.978 36.377", "Si -7.712 -9.616 29.594", "Si -1.910 -1.951 30.899", "Si -1.946 -0.008 32.196", "Si -7.570 -3.871 33.666", "Si -7.629 -1.985 35.102", "Si -7.695 -1.941 29.536", "Si -5.743 -5.791 30.966", "Si -5.698 -3.829 32.271", "Si -3.848 -7.702 33.745", "Si -3.809 -5.706 35.059", "Si -9.666 -10.299 36.232", "Si -3.846 -9.600 29.543", "Si -5.777 -1.930 30.890", "Si -5.871 -0.021 32.250", "Si -3.818 -3.772 33.709", "Si -3.863 -1.732 34.974", "Si -9.541 -5.638 36.378", "Si -3.825 -5.777 29.597", "Si -9.660 -9.606 30.946", "Si -9.631 -7.699 32.352", "Si -7.743 -11.502 33.479", "Si -7.717 -9.713 34.992", "Si -2.394 -0.835 36.584", "Si -7.690 -5.770 29.617", "Si -5.753 -9.601 30.909", "Si -5.754 -7.723 32.338", "Si -0.096 -0.054 33.645", "Si -3.905 -9.700 35.030", "Si -5.749 -1.143 36.285", "Si -4.733 -11.378 38.535", "W -2.192 -2.159 38.755", "Si -6.703 -10.239 40.854", "Si -3.483 -9.100 38.624", "W -4.146 -0.997 40.884", "Si -8.623 -9.089 43.136", "Si -5.411 -7.937 40.877", "W -9.902 -11.409 43.165", "Si -7.344 -6.800 43.137", "Si -4.757 -2.187 38.504", "W -6.052 -4.476 38.666", "Si -6.702 -0.994 40.865", "Si -7.362 -11.358 38.553", "W -7.973 -3.323 40.913", "Si -4.770 -11.390 43.148", "Si -9.256 -10.248 40.815", "W -2.205 -2.167 43.164", "Si -3.492 -9.110 43.139", "Si -4.733 -6.825 38.533", "W -6.044 -9.110 38.731", "Si -6.699 -5.640 40.864", "Si -3.510 -4.477 38.669", "W -7.990 -7.931 40.917", "Si -8.619 -4.470 43.154", "Si -5.409 -3.320 40.867", "W -9.910 -6.786 43.174", "Si -7.334 -2.177 43.144", "Si -8.592 -4.513 38.668", "W -9.892 -6.735 38.684", "Si -2.860 -3.321 40.901", "Si -7.336 -2.198 38.634", "W -4.142 -5.634 40.918", "Si -4.769 -2.151 43.139", "Si -1.560 -0.989 40.881", "W -6.057 -4.475 43.172", "Si -7.344 -11.418 43.130", "Si -8.620 -9.021 38.434", "W -9.916 -11.390 38.593", "Si -2.854 -7.940 40.876", "Si -7.331 -6.887 38.595", "W -4.119 -10.256 40.919", "Si -4.773 -6.778 43.153", "Si -9.274 -5.647 40.875", "W -6.057 -9.100 43.171", "Si -3.493 -4.490 43.149", "Si -1.346 -3.157 36.653", "Si -5.716 -5.312 36.401", "Si -2.846 -7.933 45.414", "W -4.130 -10.253 45.430", "Si -4.769 -6.777 47.685", "Si -9.265 -5.645 45.417", "W -6.054 -9.098 47.687", "Si -6.692 -5.619 49.948", "Si -3.489 -4.489 47.685", "W -7.977 -7.943 49.948", "Si -8.617 -4.464 52.216", "Si -5.412 -3.338 49.948", "W -9.902 -6.788 52.216", "Si -7.337 -2.183 52.217", "Si -6.697 -10.242 45.411", "W -4.129 -1.014 45.426", "Si -8.618 -9.087 47.683", "Si -5.417 -7.956 45.415", "W -9.903 -11.408 47.685", "Si -2.842 -7.928 49.948", "Si -7.339 -6.800 47.684", "W -4.127 -10.253 49.948", "Si -4.767 -6.774 52.216", "Si -9.262 -5.647 49.948", "W -6.052 -9.098 52.216", "Si -3.488 -4.493 52.217", "Si -2.845 -3.311 45.418", "W -4.131 -5.633 45.433", "Si -4.768 -2.155 47.685", "Si -1.564 -1.023 45.417", "W -6.053 -4.477 47.687", "Si -6.692 -0.999 49.948", "Si -7.339 -11.420 47.685", "W -7.977 -3.323 49.948", "Si -4.767 -11.393 52.216", "Si -9.262 -10.267 49.948", "W -2.203 -2.168 52.216", "Si -3.488 -9.112 52.217", "Si -6.694 -1.000 45.411", "W -7.981 -3.321 45.428", "Si -4.769 -11.395 47.685", "Si -9.264 -10.264 45.411", "W -2.204 -2.167 47.687", "Si -6.692 -10.238 49.948", "Si -3.489 -9.110 47.686", "W -4.127 -1.014 49.948", "Si -8.617 -9.083 52.216", "Si -5.412 -7.957 49.948", "W -9.902 -11.408 52.216", "Si -7.337 -6.802 52.217", "Si -6.695 -5.622 45.413", "W -7.981 -7.943 45.430", "Si -8.618 -4.466 47.685", "Si -5.414 -3.333 45.413", "W -9.903 -6.788 47.688", "Si -2.842 -3.309 49.948", "Si -7.338 -2.179 47.685", "W -4.127 -5.633 49.948", "Si -4.767 -2.154 52.216", "Si -1.563 -1.028 49.948", "W -6.052 -4.478 52.216", "Si -7.337 -11.422 52.217"], "doped": ["Si -3.859 -9.932 7.771", "Si -5.785 -1.885 9.056", "Si -9.636 -11.514 10.416", "Si -3.861 -3.855 11.776", "Si -3.862 -1.931 13.137", "Si -1.938 -5.779 14.499", "Si -1.939 -3.854 15.860", "Si -7.714 -7.708 17.222", "Si -3.859 -6.082 7.770", "Si -9.634 -9.584 9.057", "Si -9.635 -7.664 10.416", "Si -3.861 -0.005 11.776", "Si -7.712 -9.630 13.137", "Si -1.938 -1.930 14.498", "Si -1.939 -0.006 15.859", "Si -7.714 -3.857 17.222", "Si -7.709 -9.932 7.771", "Si -1.935 -1.885 9.056", "Si -5.786 -11.514 10.416", "Si -7.711 -3.855 11.776", "Si -7.712 -1.931 13.137", "Si -5.788 -5.779 14.499", "Si -5.789 -3.855 15.860", "Si -3.864 -7.708 17.222", "Si -7.709 -6.082 7.770", "Si -5.784 -9.584 9.057", "Si -5.786 -7.664 10.416", "Si -0.012 -0.005 11.776", "Si -3.862 -9.630 13.137", "Si -5.788 -1.930 14.498", "Si -5.789 -0.006 15.859", "Si -3.864 -3.856 17.222", "Si -7.709 -2.233 7.771", "Si -5.784 -5.735 9.056", "Si -5.786 -3.815 10.416", "Si -3.861 -7.704 11.777", "Si -3.862 -5.780 13.137", "Si -9.637 -9.629 14.498", "Si -9.638 -7.705 15.860", "Si -3.864 -0.008 17.221", "Si -3.860 -2.232 7.771", "Si -1.935 -5.735 9.056", "Si -1.936 -3.815 10.416", "Si -7.711 -7.704 11.777", "Si -7.712 -5.780 13.137", "Si -5.788 -9.629 14.498", "Si -5.789 -7.705 15.860", "Si -0.015 -0.008 17.221", "H -3.859 -11.405 7.568", "H -3.859 -9.365 6.398", "H -3.859 -5.514 6.398", "H -3.860 -7.555 7.566", "H -7.709 -9.365 6.398", "H -7.709 -11.405 7.569", "H -7.709 -7.555 7.567", "H -7.709 -5.515 6.398", "H -7.709 -3.706 7.568", "H -7.709 -1.666 6.398", "H -3.860 -1.665 6.398", "H -3.859 -3.705 7.567", "Si -7.715 -5.783 18.581", "Si -5.791 -9.636 19.945", "Si -5.792 -7.710 21.302", "Si -3.868 -11.560 22.675", "Si -3.868 -9.631 24.033", "Si -5.793 -1.945 25.395", "Si -9.639 -11.559 26.742", "Si -3.877 -3.882 28.116", "Si -7.715 -1.933 18.584", "Si -5.790 -5.784 19.942", "Si -5.792 -3.860 21.304", "Si -3.867 -7.713 22.663", "Si -3.871 -5.793 24.027", "Si -9.638 -9.631 25.389", "Si -9.637 -7.707 26.754", "Si -7.718 -11.560 28.106", "Si -3.865 -5.782 18.581", "Si -9.640 -9.636 19.945", "Si -9.642 -7.711 21.302", "Si -3.866 -0.014 22.672", "Si -7.714 -9.633 24.028", "Si -1.945 -1.948 25.394", "Si -5.796 -11.564 26.742", "Si -7.719 -3.889 28.112", "Si -3.866 -1.932 18.584", "Si -1.941 -5.784 19.943", "Si -1.943 -3.861 21.306", "Si -7.717 -7.712 22.662", "Si -7.720 -5.788 24.022", "Si -5.794 -9.630 25.396", "Si -5.802 -7.706 26.766", "Si -3.868 -11.563 28.093", "Si -7.715 -9.634 18.583", "Si -1.941 -1.934 19.946", "Si -1.941 -0.011 21.309", "Si -7.717 -3.861 22.665", "Si -7.718 -1.941 24.033", "Si -5.798 -5.796 25.385", "Si -5.796 -3.879 26.749", "Si -3.863 -7.702 28.109", "Si -3.866 -9.634 18.583", "Si -5.791 -1.933 19.946", "Si -9.642 -11.559 21.311", "Si -3.869 -3.865 22.667", "Si -3.869 -1.943 24.031", "Si -1.944 -5.791 25.384", "Si -1.948 -3.877 26.756", "Si -7.727 -7.710 28.142", "Si -3.880 -1.944 29.450", "Si -1.943 -5.781 30.898", "Si -1.898 -3.790 32.210", "Si -7.747 -7.808 33.579", "Si -7.851 -5.850 34.826", "Si -5.851 -9.963 36.342", "Si -7.734 -9.648 29.490", "Si -1.939 -1.937 30.774", "Si -1.975 -0.030 32.125", "Si -7.641 -3.865 33.553", "Si -7.682 -2.016 35.057", "Si -7.712 -1.950 29.435", "Si -5.771 -5.811 30.880", "Si -5.730 -3.851 32.193", "Si -3.852 -7.774 33.618", "Si -3.698 -5.753 34.841", "Si -9.690 -10.333 36.186", "Si -3.882 -9.634 29.445", "Si -5.804 -1.948 30.810", "Si -5.894 -0.049 32.188", "Si -3.814 -3.766 33.596", "Si -3.880 -1.758 34.945", "Si -9.612 -5.650 36.360", "Si -3.855 -5.797 29.502", "Si -9.686 -9.665 30.827", "Si -9.661 -7.761 32.206", "Si -7.765 -11.532 33.432", "Si -7.743 -9.736 34.943", "Si -2.418 -0.823 36.568", "Si -7.714 -5.789 29.522", "Si -5.786 -9.630 30.823", "Si -5.788 -7.746 32.248", "Si -0.126 -0.085 33.584", "Si -3.927 -9.731 34.973", "Si -5.787 -1.167 36.245", "Si -4.730 -11.377 38.523", "W -2.185 -2.159 38.736", "Si -6.697 -10.238 40.842", "Si -3.476 -9.097 38.603", "W -4.136 -0.992 40.884", "Si -8.618 -9.087 43.133", "Si -5.406 -7.941 40.881", "W -9.897 -11.405 43.162", "Si -7.340 -6.800 43.140", "Si -4.758 -2.187 38.509", "W -6.047 -4.463 38.726", "Si -6.695 -0.991 40.860", "Si -7.366 -11.357 38.535", "W -7.974 -3.315 40.918", "Si -4.766 -11.387 43.143", "Si -9.251 -10.249 40.809", "W -2.201 -2.162 43.165", "Si -3.487 -9.109 43.136", "Si -4.727 -6.817 38.599", "W -6.038 -9.109 38.713", "Si -6.694 -5.638 40.876", "Si -3.503 -4.476 38.671", "W -7.982 -7.932 40.913", "Si -8.614 -4.466 43.153", "Si -5.401 -3.309 40.880", "W -9.904 -6.785 43.174", "Si -7.330 -2.172 43.145", "Si -8.580 -4.494 38.664", "W -9.883 -6.728 38.678", "Si -2.852 -3.314 40.896", "Si -7.327 -2.194 38.638", "W -4.130 -5.634 40.928", "Si -4.764 -2.146 43.142", "Si -1.554 -0.988 40.872", "W -6.053 -4.471 43.174", "Si -7.338 -11.415 43.127", "Si -8.614 -9.016 38.443", "W -9.914 -11.392 38.574", "Si -2.845 -7.938 40.870", "Si -7.315 -6.873 38.595", "W -4.114 -10.253 40.909", "Si -4.767 -6.776 43.154", "Si -9.265 -5.644 40.871", "W -6.053 -9.098 43.169", "Si -3.488 -4.485 43.153", "Si -1.445 -3.172 36.599", "Sn -5.776 -5.267 36.224", "Si -2.843 -7.931 45.412", "W -4.126 -10.250 45.428", "Si -4.767 -6.776 47.685", "Si -9.262 -5.643 45.416", "W -6.052 -9.097 47.687", "Si -6.692 -5.619 49.948", "Si -3.487 -4.488 47.684", "W -7.977 -7.943 49.948", "Si -8.617 -4.464 52.216", "Si -5.412 -3.338 49.948", "W -9.902 -6.788 52.216", "Si -7.337 -2.183 52.217", "Si -6.693 -10.240 45.410", "W -4.125 -1.011 45.427", "Si -8.617 -9.086 47.683", "Si -5.414 -7.955 45.414", "W -9.901 -11.406 47.685", "Si -2.842 -7.928 49.948", "Si -7.337 -6.799 47.684", "W -4.127 -10.253 49.948", "Si -4.767 -6.774 52.216", "Si -9.262 -5.647 49.948", "W -6.052 -9.098 52.216", "Si -3.488 -4.493 52.217", "Si -2.842 -3.308 45.418", "W -4.128 -5.631 45.433", "Si -4.766 -2.154 47.685", "Si -1.561 -1.020 45.415", "W -6.052 -4.476 47.687", "Si -6.692 -0.999 49.948", "Si -7.337 -11.418 47.685", "W -7.977 -3.323 49.948", "Si -4.767 -11.393 52.216", "Si -9.262 -10.267 49.948", "W -2.203 -2.168 52.216", "Si -3.488 -9.112 52.217", "Si -6.690 -0.997 45.410", "W -7.977 -3.319 45.429", "Si -4.767 -11.394 47.684", "Si -9.261 -10.262 45.410", "W -2.202 -2.166 47.686", "Si -6.692 -10.238 49.948", "Si -3.487 -9.109 47.685", "W -4.127 -1.014 49.948", "Si -8.617 -9.083 52.216", "Si -5.412 -7.957 49.948", "W -9.902 -11.408 52.216", "Si -7.337 -6.802 52.217", "Si -6.692 -5.620 45.414", "W -7.977 -7.942 45.430", "Si -8.616 -4.464 47.684", "Si -5.410 -3.330 45.415", "W -9.901 -6.787 47.687", "Si -2.842 -3.309 49.948", "Si -7.336 -2.177 47.685", "W -4.127 -5.633 49.948", "Si -4.767 -2.154 52.216", "Si -1.563 -1.028 49.948", "W -6.052 -4.478 52.216", "Si -7.337 -11.422 52.217"]}, "run_times": ["r²SCAN relaxation in our DFT code, 18 runs (250 to 251 atoms): 253 to 724 s each on 16 vCPUs (AMD EPYC).", "search of the dopant's sites with the learned potential PET-MAD (250 atoms): 1,380 s on 16 vCPUs (AMD EPYC).", "r²SCAN single point in our DFT code, 17 runs (2 to 250 atoms): 3 to 878 s each on 16 vCPUs (AMD EPYC).", "r²SCAN single point in our DFT code, 12 runs (250 to 500 atoms): 261 to 590 s each on 32 vCPUs (AMD EPYC).", "HSE06 single point in our DFT code, 11 runs (250 atoms): 131 to 530 s each on 32 vCPUs (AMD EPYC).", "HSE06 single point in our DFT code (250 atoms): 229 s on 16 vCPUs (AMD EPYC).", "r²SCAN relaxation in our DFT code, 4 runs (500 atoms): 654 to 802 s each on 32 vCPUs (AMD EPYC).", "r²SCAN band edges of a bulk crystal in our DFT code, 2 runs (2 atoms): 5 s each on 16 vCPUs (AMD EPYC).", "HSE06 band edges of a bulk crystal in our DFT code (2 atoms): 7 s on 16 vCPUs (AMD EPYC)."]}